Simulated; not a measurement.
{"material": "amorphous SiO₂/largely crystalline HfO₂ with an oxide layer of 75% Ca and 25% Li", "family": "dipole layers between amorphous silica and largely crystalline hafnia", "design": {"dopant": "Ca", "codopant": "Li", "share": 25}, "added_cations_1e14_per_cm2": {"Ca": 5.44, "Li": 1.81}, "method": "Learned potentials made this structure. NEP89 quenched the two films, and PET-MAD relaxed them, and then, with every mass set to 25 u, melted the middle of the stack at 5000 K, held it at 3200 K for 4.5 ps, cooled it to 1400 K in 9 ps and then to 100 K, and relaxed it. r²SCAN at 500 eV (PAW, Γ point, dipole correction) then relaxed it for up to 12 steps, towards 0.12 eV/Å. Atoms tagged 0 stayed where the potentials put them, and those tagged 2 moved as one body. The undoped stacks' and crystalline oxides' values were calculated beforehand in the DFT code, with the same PAW files. A threshold shift is the vacuum step of a blank, which is the same stack with a layer of HfO₂, less this stack's.", "check_against_measurements": "This method missed its check: for six elements, differences between mean shifts were 0.32 V off, where 0.25 was allowed and predicting no change gives 0.44. That supports a large change's direction, and not its size. The other quantities are unchecked. No measured shift was compared for Ca. No measured shift was compared for Li.", "limits": "There is no silicon channel, gate metal or fixed charge, and the layer was put at the interface by hand. The potentials have no explicit long-range electrostatics. PET-MAD's energies favour large dipoles more than r²SCAN's do, so it probably exaggerates differences between layers. The slab's free faces can set its gap. The melt's height is fixed by an assumed volume for each oxide, which the added thickness mostly repeats.", "note": "This is one small glass. Its step scatters from glass to glass by 0.6 to 1.2 V, depending on the layer, so only the mean of many is a prediction. A state's shares are as the DFT code divides it among the atoms, and another division would give other shares.", "zero_of_the_shifts": "The blank only adds HfO₂ to HfO₂, which should shift nothing, yet its vacuum step lies 0.26 ± 0.05 V from that of the stack with no layer, for an unknown cause. So the zero of these shifts is unsure by about that much, and those from the blank were mostly more negative than the measured ones.", "threshold_shift_of_all_cells_V": {"mean": -0.834, "standard_error": 0.082, "cells": 124, "mean_from_the_stack_with_no_layer": -0.563}, "r2SCAN": {"vacuum_step_hafnia_less_silica_eV": 1.554, "slab_gap_eV": 2.836, "highest_filled_state_shares": {"O": 0.95, "Si": 0.0, "Hf": 0.05, "Ca": 0.0, "Li": 0.0}, "lowest_empty_state_shares": {"O": 0.69, "Si": 0.27, "Hf": 0.0, "Ca": 0.0, "Li": 0.03}, "threshold_shift_V": -2.328, "largest_force_left_eV_per_angstrom": 0.11, "dopants": {"Ca": {"effective_coordination_number": 4.52, "oxygen_bond_angstrom": 2.348, "share_of_its_oxygens_on_Si": 0.17, "share_of_its_oxygens_on_Hf": 0.91}, "Li": {"effective_coordination_number": 3.07, "oxygen_bond_angstrom": 1.961, "share_of_its_oxygens_on_Si": 0.83, "share_of_its_oxygens_on_Hf": 0.33}}, "Si_O_Si_bridges": 46, "oxygens_on_one_Si": 5, "O_O_bonds": 0}, "structure_from_the_learned_potentials": {"cell_angstrom": [10.5, 10.5, 28.0], "elements": "O O O O O O Si O O O O Si O Si O O O O O O Si Si O O O Si O O Si Si O O Si O O O Si Si O O O Si O Si O Si O O O O O Si Si Si O O Si Si O Si O Si O Si O O O Si O O O Si O O O Hf O O O Hf Hf Hf O O O Hf Hf O O O O O O O O O O O Hf O O Hf O Hf O Hf O O Hf Hf O O Hf O O Hf Hf Hf O O O O O Hf Hf Hf O O O O O O Hf O O O Hf Hf O O Hf Hf O O O Ca O O O Ca O Ca O Ca Li O Ca Ca Li", "tags": "100011010110110101000100011010111101001101001011100110001101101100100010121122221211212212122221111112212112212121122112222121111212211211122212111111111111111", "positions_angstrom": [[0.4, 4.51, 13.126], [0.661, 9.747, 8.015], [6.392, 0.08, 5.75], [7.056, 6.276, 7.64], [9.154, 1.214, 11.608], [6.707, 4.36, 9.61], [3.548, 4.322, 8.262], [0.963, 0.676, 12.711], [1.014, 5.761, 5.392], [3.207, 9.557, 12.171], [5.739, 6.041, 11.318], [2.032, 4.522, 5.691], [3.523, 7.015, 11.499], [6.536, 9.386, 9.781], [0.21, 8.219, 5.897], [8.764, 2.134, 9.313], [8.786, 9.761, 6.74], [2.308, 8.644, 9.922], [6.623, 9.384, 8.165], [3.448, 2.837, 8.91], [7.683, 5.137, 8.571], [3.587, 8.519, 10.958], [4.848, 4.446, 7.293], [6.923, 8.059, 5.815], [3.56, 4.6, 5.04], [10.252, 6.299, 9.432], [4.775, 3.925, 11.505], [0.083, 6.417, 7.804], [1.681, 9.954, 9.236], [8.781, 2.547, 7.765], [7.795, 8.525, 10.263], [3.69, 5.348, 9.487], [2.473, 0.155, 13.135], [3.45, 1.451, 13.153], [0.452, 0.403, 5.637], [0.78, 2.85, 11.093], [10.4, 6.648, 6.194], [6.131, 1.59, 6.318], [0.655, 5.138, 10.197], [6.147, 6.95, 13.994], [1.228, 3.154, 5.242], [1.048, 4.418, 11.69], [7.602, 1.926, 6.877], [0.953, 1.858, 6.203], [10.214, 7.602, 10.378], [5.069, 4.354, 5.686], [8.746, 5.777, 9.574], [5.04, 8.964, 10.314], [6.956, 2.599, 11.361], [2.431, 1.623, 6.813], [10.278, 2.245, 7.258], [0.305, 1.315, 11.404], [7.9, 1.59, 10.568], [3.51, 1.493, 8.005], [5.62, 2.829, 5.366], [5.017, 1.381, 7.471], [6.743, 6.303, 12.679], [6.382, 4.188, 11.255], [8.871, 6.285, 5.707], [4.002, 5.449, 11.124], [0.82, 0.478, 10.144], [7.275, 6.494, 6.049], [7.12, 4.673, 12.68], [8.929, 8.06, 11.339], [2.263, 4.556, 7.303], [8.531, 4.134, 7.633], [6.859, 0.457, 10.129], [10.399, 9.663, 6.57], [6.222, 5.468, 5.294], [3.064, 0.186, 8.814], [9.56, 9.12, 12.352], [7.186, 9.444, 6.63], [10.25, 2.352, 15.451], [4.059, 10.283, 22.948], [1.337, 4.533, 17.117], [9.443, 8.85, 18.839], [9.295, 2.636, 20.947], [7.555, 7.843, 22.903], [7.561, 10.285, 22.951], [5.806, 3.884, 22.531], [5.732, 2.097, 18.48], [7.557, 1.225, 21.426], [2.659, 3.178, 14.888], [7.461, 1.531, 19.433], [4.056, 2.59, 22.898], [6.697, 0.552, 15.995], [4.061, 6.47, 21.425], [9.308, 0.106, 21.137], [4.021, 6.392, 19.22], [4.055, 5.033, 22.956], [7.618, 9.24, 19.346], [2.301, 2.63, 20.946], [0.561, 5.03, 22.96], [9.303, 7.884, 20.945], [5.81, 0.107, 21.134], [9.726, 5.248, 15.688], [7.574, 2.066, 17.07], [8.062, 9.614, 15.27], [2.301, 0.286, 18.839], [7.378, 6.351, 19.339], [2.277, 0.946, 16.978], [5.81, 9.135, 22.523], [5.804, 2.633, 20.943], [5.972, 5.719, 18.193], [7.556, 5.034, 22.96], [9.183, 1.952, 18.603], [9.289, 3.878, 18.261], [0.551, 2.588, 22.901], [9.305, 3.884, 22.535], [5.776, 8.852, 18.914], [5.809, 5.354, 21.141], [1.046, 9.176, 18.779], [7.558, 6.473, 21.431], [6.947, 5.241, 16.59], [2.284, 10.208, 14.66], [2.312, 9.132, 22.523], [0.562, 6.467, 21.428], [8.353, 10.349, 13.44], [5.036, 3.951, 18.52], [2.317, 7.879, 20.939], [7.55, 2.591, 22.903], [4.065, 7.84, 22.896], [9.309, 5.358, 21.148], [2.452, 7.602, 18.596], [4.058, 1.221, 21.423], [0.794, 3.948, 15.208], [0.818, 6.375, 19.193], [6.832, 9.83, 12.553], [0.63, 1.414, 19.324], [0.566, 7.838, 22.895], [5.855, 0.005, 17.775], [2.309, 5.352, 21.138], [9.309, 9.136, 22.528], [3.701, 9.244, 18.966], [9.355, 7.467, 17.46], [0.559, 10.279, 22.954], [10.143, 5.515, 17.679], [3.509, 1.441, 15.48], [3.958, 1.441, 19.296], [2.306, 0.104, 21.134], [0.557, 1.22, 21.428], [2.307, 3.883, 22.531], [9.463, 0.073, 17.744], [5.81, 7.882, 20.939], [7.362, 1.518, 14.231], [8.03, 3.596, 15.482], [2.706, 7.572, 16.713], [5.073, 2.106, 16.468], [8.18, 6.935, 12.232], [4.352, 8.232, 15.419], [2.62, 4.734, 11.848], [0.33, 0.211, 15.972], [5.011, 10.493, 14.961], [5.589, 1.067, 12.769], [3.317, 3.35, 13.06], [5.794, 7.671, 17.293], [7.77, 7.173, 15.788], [2.758, 4.107, 18.986], [0.87, 3.372, 9.22]]}, "structure_after_r2SCAN": {"cell_angstrom": [10.5, 10.5, 28.0], "elements": "O O O O O O Si O O O O Si O Si O O O O O O Si Si O O O Si O O Si Si O O Si O O O Si Si O O O Si O Si O Si O O O O O Si Si Si O O Si Si O Si O Si O Si O O O Si O O O Si O O O Hf O O O Hf Hf Hf O O O Hf Hf O O O O O O O O O O O Hf O O Hf O Hf O Hf O O Hf Hf O O Hf O O Hf Hf Hf O O O O O Hf Hf Hf O O O O O O Hf O O O Hf Hf O O Hf Hf O O O Ca O O O Ca O Ca O Ca Li O Ca Ca Li", "tags": "100011010110110101000100011010111101001101001011100110001101101100100010121122221211212212122221111112212112212121122112222121111212211211122212111111111111111", "positions_angstrom": [[0.403, 4.346, 12.992], [0.661, 9.747, 8.015], [6.392, 0.08, 5.75], [7.056, 6.276, 7.64], [9.233, 1.245, 11.562], [6.71, 4.326, 9.567], [3.548, 4.322, 8.262], [1.028, 0.739, 12.73], [1.014, 5.761, 5.392], [3.176, 9.582, 11.992], [5.82, 6.057, 11.194], [2.032, 4.522, 5.691], [3.611, 7.024, 11.493], [6.622, 9.432, 9.79], [0.21, 8.219, 5.897], [8.818, 2.156, 9.306], [8.786, 9.761, 6.74], [2.429, 8.53, 9.761], [6.623, 9.384, 8.165], [3.448, 2.837, 8.91], [7.683, 5.137, 8.571], [3.654, 8.502, 10.875], [4.848, 4.446, 7.293], [6.923, 8.059, 5.815], [3.56, 4.6, 5.04], [10.262, 6.264, 9.419], [4.818, 3.979, 11.495], [0.083, 6.417, 7.804], [1.721, 9.872, 9.219], [8.781, 2.547, 7.765], [7.956, 8.622, 10.157], [3.72, 5.383, 9.44], [2.567, 0.18, 13.036], [3.546, 1.462, 12.959], [0.452, 0.403, 5.637], [0.897, 2.764, 10.929], [10.4, 6.648, 6.194], [6.131, 1.59, 6.318], [0.642, 5.054, 10.104], [6.152, 7.092, 13.818], [1.228, 3.154, 5.242], [1.087, 4.329, 11.582], [7.602, 1.926, 6.877], [0.953, 1.858, 6.203], [10.304, 7.571, 10.343], [5.069, 4.354, 5.686], [8.739, 5.795, 9.57], [5.134, 8.957, 10.3], [7.027, 2.657, 11.35], [2.431, 1.623, 6.813], [10.278, 2.245, 7.258], [0.383, 1.274, 11.371], [7.954, 1.627, 10.568], [3.51, 1.493, 8.005], [5.62, 2.829, 5.366], [5.017, 1.381, 7.471], [6.793, 6.392, 12.562], [6.429, 4.239, 11.23], [8.871, 6.285, 5.707], [4.036, 5.466, 11.075], [0.848, 0.298, 10.199], [7.275, 6.494, 6.049], [7.184, 4.764, 12.625], [9.038, 8.122, 11.277], [2.263, 4.556, 7.303], [8.531, 4.134, 7.633], [6.897, 0.532, 10.056], [10.399, 9.663, 6.57], [6.222, 5.468, 5.294], [3.064, 0.186, 8.814], [9.728, 9.158, 12.268], [7.186, 9.444, 6.63], [10.429, 2.374, 15.478], [4.248, 10.465, 22.685], [1.497, 4.616, 16.965], [9.599, 8.971, 18.605], [9.484, 2.819, 20.684], [7.744, 8.025, 22.64], [7.75, 10.468, 22.688], [5.995, 4.066, 22.268], [5.928, 2.28, 18.276], [7.747, 1.408, 21.163], [2.821, 3.261, 14.678], [7.671, 1.713, 19.177], [4.246, 2.772, 22.635], [6.878, 0.672, 15.863], [4.25, 6.653, 21.162], [9.497, 0.289, 20.874], [4.23, 6.594, 18.964], [4.245, 5.216, 22.693], [7.785, 9.379, 19.095], [2.49, 2.812, 20.683], [0.75, 5.212, 22.698], [9.492, 8.066, 20.682], [5.999, 0.29, 20.871], [9.932, 5.338, 15.467], [7.72, 2.238, 16.832], [8.17, 9.67, 15.137], [2.499, 0.445, 18.629], [7.562, 6.53, 19.056], [2.483, 1.106, 16.772], [6.0, 9.318, 22.26], [5.993, 2.816, 20.68], [6.139, 5.883, 17.934], [7.745, 5.217, 22.697], [9.376, 2.121, 18.319], [9.401, 4.069, 18.021], [0.74, 2.77, 22.638], [9.494, 4.067, 22.272], [5.943, 8.982, 18.689], [5.999, 5.537, 20.878], [1.219, 9.366, 18.373], [7.747, 6.656, 21.168], [7.089, 5.395, 16.315], [2.496, 10.191, 14.546], [2.501, 9.314, 22.26], [0.751, 6.65, 21.165], [8.49, 10.396, 13.343], [5.211, 4.125, 18.251], [2.506, 8.062, 20.676], [7.74, 2.774, 22.64], [4.254, 8.023, 22.633], [9.499, 5.54, 20.885], [2.616, 7.76, 18.34], [4.247, 1.404, 21.16], [0.952, 3.958, 15.115], [0.969, 6.58, 18.947], [7.006, 9.87, 12.374], [0.805, 1.57, 19.048], [0.756, 8.021, 22.632], [6.019, 0.179, 17.599], [2.499, 5.534, 20.875], [9.498, 9.319, 22.265], [3.869, 9.403, 18.686], [9.522, 7.619, 17.187], [0.748, 10.461, 22.691], [10.302, 5.673, 17.454], [3.7, 1.55, 15.3], [4.138, 1.636, 19.042], [2.495, 0.286, 20.872], [0.746, 1.402, 21.165], [2.496, 4.066, 22.268], [9.541, 0.199, 17.519], [6.0, 8.065, 20.676], [7.55, 1.572, 14.034], [8.174, 3.749, 15.255], [2.834, 7.615, 16.463], [5.262, 2.247, 16.229], [8.242, 7.012, 12.143], [4.478, 8.337, 15.227], [2.632, 4.748, 11.734], [0.568, 0.19, 15.917], [5.2, 10.609, 14.769], [5.708, 1.066, 12.696], [3.43, 3.368, 12.897], [5.966, 7.838, 17.036], [7.909, 7.329, 15.587], [2.956, 4.222, 18.768], [0.83, 3.359, 9.1]]}, "run_times": ["melt and quench of 2 cells with the learned potential PET-MAD, 64 runs (159 atoms): 1,928 to 5,851 s each on 4 vCPUs (AMD EPYC, Intel Xeon).", "r²SCAN relaxation, 124 runs (159 atoms): 124 to 1,254 s each on 16 vCPUs (AMD EPYC, Intel Xeon).", "HSE06 single point, 4 runs (159 atoms): 362 to 1,818 s each on 16 vCPUs (AMD EPYC, Intel Xeon)."]}